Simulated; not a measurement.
{"guest": "Cu", "face": "TaSi₂(10-12)", "about": "Cu in place of Ta, from the face inwards. That bears on whether it gathers at the face of a growing film of TaSi2, or is buried in it. The face was cut from the crystal with a = 4.80, c = 6.59 Å, with Si outermost.", "method": "Plane-wave PAW DFT in VASP 6.6.1, with its usual datasets at 450 eV. rev-vdW-DF2 made the structures, from the proposals of the learned potential PET-MAD. RPBE, BEEF-vdW and r²SCAN+rVV10 are single points on those, with all lengths scaled to each one's own lattice. The face is an ideal one, in a small cell with no other defect, and energies are electronic unless they say otherwise. The slab is Ta24Si52, 10.2 Å thick with its lowest 24 atoms held, in a cell of 1.02 nm² by 23.9 Å. Its k-mesh is 2×2 shifted for structures and 4×3 shifted for energies, which are extrapolated from a Gaussian smearing of 0.2 eV, and have a dipole correction. The slab's runs have no spin, and each state was tested for a magnet from one start in rev-vdW-DF2. As the clean slab relaxed, an atom moved by 0.37 Å from the ideal cut. Against rev-vdW-DF2's, lengths are +0.6% in RPBE, +0.0% in BEEF-vdW, -0.5% in r²SCAN+rVV10. The guest is counted from solid Cu, and the atom that it replaces from solid Ta, which needn't be in equilibrium with this compound.", "search": "One Ta atom was replaced in each of 4 of its planes. At each site, PET-MAD relaxed 32 starts up to 1.5 Å off the site, and DFT the lowest one or two that stayed within 2.4 Å of it and left the other atoms on theirs. Any structure in which whole planes of the film had slid was set aside, even if lower, since these values are for the unfaulted film. The guest may be lower between the atoms, on top of the face, or where a neighbour has filled the site, none of which is sought here, and nor is any barrier.", "known_errors": ["Our check against measurements, mostly quoted ones, had only lone atoms in pure metals, with no halogen and only two on a lattice site. It added the interstitials' zero-point energies. For the deepest H's energy against the enthalpy of solution in the bulk, in 14 cases (H), rev-vdW-DF2 was off by a mean 0.11 eV (24% of their mean size), and by 21% in the changes between them, which met our mark. The first figure is 42% in RPBE, 52% in BEEF-vdW and 23% in r²SCAN+rVV10. For the face's state against the deepest, beside the enthalpy of segregation, in 15 cases (C, S, Si and H), rev-vdW-DF2 was off by a mean 0.29 eV (23% of their mean size), and by 56% in the changes between them, which missed our mark. The first figure is 25% in RPBE, 25% in BEEF-vdW and 30% in r²SCAN+rVV10. Those on a lattice site were off by 0.70 eV (50%) and 0.75 eV (79%), against measurements that we had marked beforehand as weak.", "In random samples, the differences between a case's states and tops moved by a mean 0.01 eV (1% of their mean size) and at most 0.10 eV, in 174 cases, with two more k-points each way in rev-vdW-DF2. Lone atoms' formation energies then moved by a mean 0.01 eV (1% of their mean size) and at most 0.14 eV, in 171 cases. The Bader charges' grid wasn't tested.", "Our DFT code, a second code with its own datasets, differed on the energies between states and tops by a mean 0.02 eV (1% of their mean size) and at most 0.14 eV, in 122 cases, and in r²SCAN+rVV10 by a mean 0.02 eV (1% of their mean size) and at most 0.15 eV, in 122 cases. It didn't repeat the formation energies.", "On lattice sites, a larger slab moved those differences in rev-vdW-DF2 by a mean 0.11 eV (13% of their mean size) and at most 0.53 eV, in 18 cases, and the formation energies by a mean 0.09 eV (5% of their mean size) and at most 0.59 eV, in 20 cases.", "Between the atoms, a larger slab moved those differences in rev-vdW-DF2 by a mean 0.08 eV (4% of their mean size) and at most 0.37 eV, in 9 cases, and the formation energies by a mean 0.05 eV (4% of their mean size) and at most 0.20 eV, in 9 cases.", "With three times the starts, on the same potential, 1 of 119 states and 1 of 15 tops were new or over 0.05 eV lower."], "sites": [{"site_under_the_outermost_atoms_Å": 0.8, "the_guest_lies": "in the site", "formation_energy_eV": {"rev-vdW-DF2": 1.62, "RPBE": 1.58, "BEEF-vdW": 1.58, "r²SCAN+rVV10": 1.79, "range": "0.21 eV, 13% of their mean size", "signs": "agree"}, "energy_over_that_at_4.2_Å_eV": {"rev-vdW-DF2": -1.7, "RPBE": -1.67, "BEEF-vdW": -1.81, "r²SCAN+rVV10": -1.87, "range": "0.20 eV, 11% of their mean size", "signs": "agree"}, "in_rev-vdW-DF2": {"move_off_the_site_Å": 0.22, "height_over_the_clean_face's_outermost_atoms_Å": -1.01, "nearest_neighbours_Å": {"Si": [2.4, 2.43, 2.59, 2.74, 2.75, 2.77, 2.79, 2.84]}, "bader_charge_e": -0.08, "largest_move_of_a_film_atom_Å": 0.85, "it_and_its_neighbours_Å": "Cu 0.00 0.00 -1.01; Si -1.22 -0.78 -2.92; Si 1.19 -1.90 -1.95; Si -0.14 2.16 -2.42; Si -2.38 -0.94 -0.04; Si 2.39 -0.91 0.01; Si -2.46 1.17 -1.48; Si 2.52 1.10 -1.52; Si 1.03 2.55 -0.29"}}, {"site_under_the_outermost_atoms_Å": 1.2, "the_guest_lies": "in the site", "formation_energy_eV": {"rev-vdW-DF2": 1.66, "RPBE": 1.67, "BEEF-vdW": 1.69, "r²SCAN+rVV10": 1.91, "range": "0.25 eV, 14% of their mean size", "signs": "agree"}, "energy_over_that_at_4.2_Å_eV": {"rev-vdW-DF2": -1.66, "RPBE": -1.58, "BEEF-vdW": -1.7, "r²SCAN+rVV10": -1.75, "range": "0.17 eV, 10% of their mean size", "signs": "agree"}, "in_rev-vdW-DF2": {"move_off_the_site_Å": 0.29, "height_over_the_clean_face's_outermost_atoms_Å": -1.43, "nearest_neighbours_Å": {"Si": [2.45, 2.48, 2.53, 2.59, 2.66, 2.73, 2.73], "Ta": [3.0]}, "bader_charge_e": -0.1, "largest_move_of_a_film_atom_Å": 0.63, "it_and_its_neighbours_Å": "Cu 0.00 0.00 -1.43; Si 1.30 -1.06 -3.22; Si -2.28 0.82 -1.95; Si -1.07 -2.08 -2.40; Si 0.08 2.09 -2.95; Si 2.51 0.77 -1.87; Si -1.07 2.01 0.07; Si -2.20 -1.21 -0.37; Ta -1.12 0.07 -4.21"}}, {"site_under_the_outermost_atoms_Å": 3.3, "the_guest_lies": "in the site", "formation_energy_eV": {"rev-vdW-DF2": 2.69, "RPBE": 2.64, "BEEF-vdW": 2.77, "r²SCAN+rVV10": 2.97, "range": "0.33 eV, 12% of their mean size", "signs": "agree"}, "energy_over_that_at_4.2_Å_eV": {"rev-vdW-DF2": -0.62, "RPBE": -0.6, "BEEF-vdW": -0.62, "r²SCAN+rVV10": -0.68, "range": "0.08 eV, 13% of their mean size", "signs": "agree"}, "in_rev-vdW-DF2": {"move_off_the_site_Å": 0.3, "height_over_the_clean_face's_outermost_atoms_Å": -3.54, "nearest_neighbours_Å": {"Si": [2.49, 2.49, 2.54, 2.55, 2.64, 2.68, 2.75, 2.76], "Ta": [2.98]}, "bader_charge_e": -0.06, "largest_move_of_a_film_atom_Å": 0.36, "it_and_its_neighbours_Å": "Cu 0.00 0.00 -3.54; Si 1.00 -2.03 -4.58; Si -1.30 -0.92 -5.46; Si -0.17 2.06 -5.02; Si -0.12 0.15 -0.99; Si -0.18 2.32 -2.29; Si 2.38 1.06 -4.18; Si -2.49 1.02 -4.13; Si 2.22 -1.20 -2.42; Ta 1.07 0.16 -6.32"}}, {"site_under_the_outermost_atoms_Å": 4.2, "the_guest_lies": "in the site", "formation_energy_eV": {"rev-vdW-DF2": 3.32, "RPBE": 3.25, "BEEF-vdW": 3.39, "r²SCAN+rVV10": 3.66, "range": "0.41 eV, 12% of their mean size", "signs": "agree"}, "in_rev-vdW-DF2": {"move_off_the_site_Å": 0.22, "height_over_the_clean_face's_outermost_atoms_Å": -4.17, "nearest_neighbours_Å": {"Si": [2.55, 2.56, 2.63, 2.66, 2.7, 2.71, 2.73, 2.79, 3.07, 3.07]}, "bader_charge_e": 0.01, "largest_move_of_a_film_atom_Å": 0.13, "it_and_its_neighbours_Å": "Cu 0.00 0.00 -4.17; Si 1.28 1.81 -2.91; Si -1.02 0.67 -1.93; Si 0.20 -0.47 -6.75; Si 0.17 2.02 -5.89; Si 0.13 -2.56 -5.02; Si -2.36 1.00 -5.04; Si -2.27 -1.26 -3.30; Si 2.49 0.94 -5.02; Si 2.64 -1.27 -3.26; Si 0.17 -2.39 -2.25"}}], "run_times": ["rev-vdW-DF2 single points on a crystal at several volumes in VASP, 3 runs (1 to 9 atoms): 398 to 716 s each on 16 vCPUs (AMD EPYC).", "RPBE single points on a crystal at several volumes in VASP, 3 runs (1 to 9 atoms): 24 to 119 s each on 16 vCPUs (AMD EPYC).", "BEEF-vdW single points on a crystal at several volumes in VASP, 3 runs (1 to 9 atoms): 333 to 758 s each on 16 vCPUs (AMD EPYC).", "r²SCAN+rVV10 single points on a crystal at several volumes in VASP, 3 runs (1 to 9 atoms): 81 to 454 s each on 16 vCPUs (AMD EPYC).", "a search with the learned potential PET-MAD, 5 runs (76 atoms): 63 to 105 s each on 16 vCPUs (AMD EPYC).", "rev-vdW-DF2 relaxation of a slab in VASP, with the learned potential PET-MAD choosing the steps, 9 runs (76 atoms): 390 to 1,171 s each on 16 vCPUs (AMD EPYC, Intel Xeon).", "rev-vdW-DF2 single point on a slab in VASP, with Bader's charges by critic2, 5 runs (76 atoms): 541 to 861 s each on 16 vCPUs (AMD EPYC, Intel Xeon).", "RPBE, BEEF-vdW and r²SCAN+rVV10 single points on a slab in VASP, 5 runs (76 atoms): 2,174 to 4,150 s each on 16 vCPUs (AMD EPYC, Intel Xeon).", "rev-vdW-DF2 test for spin in VASP, 5 runs (76 atoms): 739 to 897 s each on 16 vCPUs (AMD EPYC, Intel Xeon)."]}